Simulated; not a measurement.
{"material": "amorphous Sr₀.₈Y₀.₂O₁.₁ on GaN", "family": "amorphous insulators on GaN and silicon carbide", "design": {"channel": "GaN", "host": "Sr", "guest": "Y", "share": 0.2, "nitrogen": 0}, "what": "one cell of amorphous Sr₀.₈Y₀.₂O₁.₁", "formula": "Sr40Y10O55", "method": "Quenched from the melt with the learned potential PET-MAD, which also gave the vibrations, and relaxed with its cell in r²SCAN (our DFT code). The gap with vibrations is from one snapshot, so its difference from the gap at rest is noisy. A gap is at Γ. It passes over one filled level for every 20 anions, and up to as many empty ones that are spread over fewer than ten atoms. Our DFT code is version 0.2.0, and VASP is version 6.6.1, in our patched build r10. PET-MAD gives forces in two ways, as the gradient of its energy and by a quicker direct prediction, which needn't agree with it. This cell was quenched with the gradient, and the glasses in the method's own check against measurements with the direct forces. The optical permittivity is from r²SCAN in VASP.", "check_against_measurements": {"summary": "Barriers for holes were compared with 18 photoemission values from three groups, mostly of simple oxides on GaN. A change of insulator within one group's values was 0.63 eV off, against 1.03 eV for predicting no change, but among the metal oxides alone it was hardly better than predicting no change. Barriers for electrons failed the same check (1.6 eV off, no better than no change), and oxynitrides, the interface's own dipole and the other properties are unchecked.", "properties": {"barrier for holes": {"bar": "missed, with an error in a change of 0.63 eV, where 0.5 was allowed and predicting no change gives 1.03", "least_change_taken_as_resolved": "0.65 eV"}}, "failed": {"barrier for electrons": "an error in a change of 1.63 eV, against a bar of 0.50 and 1.60 for predicting no change"}}, "known_limit": "Against 12 measured cases on GaN and SiC, ten of this method's conduction edges were within about 0.8 eV, as often high as low. MgO's was about 3 eV too low, and that of an oxide of Al and Ti 1.5 eV too high. So a change in the barrier for electrons between insulators was no better than predicting none.", "caveats": ["By our own rule, a cell is partly crystallised if its cations' strongest Bragg peak is over half a perfect crystal's. Glassy ones have 0.15 to 0.4 of it, and some lie between.", "The hybrid's gaps of these glasses can miss those of real films by about 2 eV either way. Silica's is 9.9 eV against a measured 8.9 (Afanas'ev and Stesmans, 2000), and MgO's barriers on GaN are 2.3 eV for holes and 0.1 for electrons, against a measured 1.2 and 2.8 (Supardan and colleagues, 2019)."], "quench_ps": 13.8, "partly_crystallised": false, "density_g_cm3": 4.334, "optical_permittivity_zz": 3.364, "gap_ev": {"r2scan": 2.879, "hse06": 3.82, "dielectric_dependent_pbe0": 4.945, "dielectric_dependent_pbe0_with_vibrations": 4.664}, "cations": {"Sr": {"anions_around": 5.075, "median_bond_angstrom": 2.499}, "Y": {"anions_around": 4.8, "median_bond_angstrom": 2.22}}, "largest_force_left_ev_angstrom": 0.05, "structure_from_learned_potential": {"lattice_angstrom": [[12.664, 0.0, 0.0], [0.0, 12.664, 0.0], [0.0, 0.0, 12.664]], "sites_fractional": [["O", 0.5769, 0.6187, 0.711], ["O", 0.1194, 0.7829, 0.8094], ["O", 0.254, 0.515, 0.3137], ["Y", 0.7137, 0.0608, 0.4228], ["O", 0.846, 0.5744, 0.8077], ["O", 0.2655, 0.3809, 0.565], ["Sr", 0.0327, 0.2162, 0.7018], ["Sr", 0.8041, 0.968, 0.7297], ["Sr", 0.5616, 0.8517, 0.3184], ["O", 0.4943, 0.5383, 0.1786], ["Sr", 0.7881, 0.3816, 0.1404], ["O", 0.8295, 0.0542, 0.5634], ["O", 0.1766, 0.971, 0.0792], ["Sr", 0.2221, 0.1967, 0.5126], ["Sr", 0.0986, 0.8612, 0.2136], ["O", 0.5196, 0.4392, 0.4938], ["Sr", 0.6588, 0.2912, 0.8858], ["Sr", 0.9328, 0.4136, 0.8278], ["O", 0.0333, 0.0284, 0.2782], ["O", 0.0074, 0.5323, 0.4177], ["Sr", 0.0107, 0.6369, 0.7269], ["Sr", 0.3179, 0.0053, 0.681], ["Sr", 0.2831, 0.7238, 0.6972], ["Y", 0.0746, 0.9054, 0.6863], ["O", 0.0142, 0.161, 0.063], ["O", 0.1656, 0.6075, 0.5805], ["Sr", 0.3559, 0.9295, 0.1151], ["O", 0.8594, 0.9461, 0.0955], ["O", 0.3934, 0.3708, 0.802], ["O", 0.7966, 0.5823, 0.155], ["Sr", 0.3207, 0.3437, 0.2711], ["O", 0.9824, 0.7888, 0.6014], ["O", 0.1364, 0.2689, 0.8568], ["O", 0.7707, 0.1957, 0.081], ["Sr", 0.8218, 0.5684, 0.3574], ["O", 0.7375, 0.6119, 0.5151], ["Sr", 0.5984, 0.1268, 0.1283], ["O", 0.5149, 0.2113, 0.9766], ["O", 0.0398, 0.2727, 0.4995], ["Sr", 0.8623, 0.1263, 0.9283], ["O", 0.1167, 0.0632, 0.6219], ["O", 0.8263, 0.7684, 0.9344], ["O", 0.0424, 0.4381, 0.6877], ["Sr", 0.9882, 0.0744, 0.4585], ["Sr", 0.5527, 0.7918, 0.6102], ["Sr", 0.8038, 0.7897, 0.5232], ["Sr", 0.6868, 0.8675, 0.0274], ["O", 0.2155, 0.8627, 0.583], ["Y", 0.2966, 0.8386, 0.4329], ["O", 0.2673, 0.2978, 0.0982], ["Sr", 0.5102, 0.0457, 0.8617], ["O", 0.4282, 0.8563, 0.7379], ["Sr", 0.1689, 0.1279, 0.1902], ["Sr", 0.4827, 0.3718, 0.0894], ["O", 0.3247, 0.7497, 0.0801], ["O", 0.027, 0.7209, 0.1], ["Y", 0.6308, 0.6066, 0.1017], ["Y", 0.6397, 0.5077, 0.6035], ["O", 0.7539, 0.3923, 0.3304], ["O", 0.3263, 0.6163, 0.8473], ["Y", 0.0608, 0.7016, 0.4662], ["Y", 0.1033, 0.4396, 0.534], ["Sr", 0.4493, 0.3049, 0.6311], ["Sr", 0.8481, 0.7745, 0.1961], ["O", 0.3766, 0.9257, 0.3106], ["O", 0.9806, 0.4042, 0.1854], ["O", 0.8629, 0.2494, 0.7891], ["O", 0.0721, 0.5166, 0.929], ["Sr", 0.1389, 0.0749, 0.9218], ["O", 0.5178, 0.9445, 0.014], ["Sr", 0.9834, 0.8645, 0.9629], ["Sr", 0.4933, 0.5209, 0.8482], ["O", 0.5105, 0.2734, 0.2522], ["Sr", 0.4451, 0.1035, 0.3817], ["O", 0.9234, 0.744, 0.3644], ["O", 0.6072, 0.0312, 0.2887], ["O", 0.5993, 0.6865, 0.9476], ["Y", 0.9003, 0.0904, 0.1771], ["Sr", 0.734, 0.2083, 0.6531], ["O", 0.4156, 0.7251, 0.4637], ["O", 0.3166, 0.0672, 0.8564], ["Sr", 0.3323, 0.2409, 0.9203], ["O", 0.3918, 0.131, 0.5675], ["Sr", 0.1872, 0.6738, 0.9677], ["O", 0.6563, 0.8973, 0.471], ["O", 0.8463, 0.1417, 0.3365], ["O", 0.6571, 0.7637, 0.1812], ["O", 0.9824, 0.9957, 0.8193], ["O", 0.6919, 0.0945, 0.8132], ["Sr", 0.929, 0.3189, 0.3523], ["Sr", 0.081, 0.557, 0.2418], ["Sr", 0.2174, 0.4423, 0.785], ["Sr", 0.346, 0.5396, 0.4821], ["O", 0.6331, 0.3646, 0.7039], ["Sr", 0.3608, 0.6528, 0.2355], ["Y", 0.7206, 0.6875, 0.8162], ["O", 0.2739, 0.1799, 0.3386], ["O", 0.7214, 0.8089, 0.701], ["Y", 0.6046, 0.3355, 0.38], ["Sr", 0.4368, 0.7778, 0.9167], ["Sr", 0.9113, 0.6041, 0.0017], ["O", 0.1786, 0.7509, 0.349], ["Sr", 0.0923, 0.3415, 0.0365], ["O", 0.6418, 0.4425, 0.0095], ["O", 0.6254, 0.1993, 0.4795]]}, "structure_after_r2scan": {"lattice_angstrom": [[12.691, -0.282, -0.226], [-0.282, 12.822, 0.034], [-0.226, 0.034, 12.427]], "sites_fractional": [["O", 0.5744, 0.6144, 0.7083], ["O", 0.117, 0.7855, 0.8112], ["O", 0.2631, 0.5163, 0.3171], ["Y", 0.7177, 0.065, 0.4198], ["O", 0.844, 0.569, 0.8119], ["O", 0.2662, 0.3888, 0.5745], ["Sr", 0.0251, 0.2156, 0.6943], ["Sr", 0.7951, 0.97, 0.7151], ["Sr", 0.5596, 0.855, 0.3216], ["O", 0.4912, 0.5309, 0.1707], ["Sr", 0.7831, 0.3823, 0.1386], ["O", 0.836, 0.0741, 0.563], ["O", 0.1754, 0.972, 0.0786], ["Sr", 0.2244, 0.2059, 0.516], ["Sr", 0.0993, 0.864, 0.2162], ["O", 0.5191, 0.4363, 0.4914], ["Sr", 0.6588, 0.293, 0.8881], ["Sr", 0.9322, 0.4112, 0.8273], ["O", 0.0359, 0.0297, 0.2768], ["O", 0.0145, 0.537, 0.4157], ["Sr", 0.0078, 0.6304, 0.7295], ["Sr", 0.3099, 0.005, 0.6743], ["Sr", 0.2742, 0.7303, 0.7019], ["Y", 0.0682, 0.9033, 0.6872], ["O", 0.0195, 0.1617, 0.0635], ["O", 0.1666, 0.609, 0.5868], ["Sr", 0.3553, 0.9337, 0.1131], ["O", 0.8577, 0.9464, 0.0884], ["O", 0.3912, 0.3766, 0.8127], ["O", 0.7929, 0.5811, 0.1625], ["Sr", 0.3332, 0.3523, 0.2722], ["O", 0.9772, 0.7814, 0.606], ["O", 0.1355, 0.2685, 0.8543], ["O", 0.7724, 0.1984, 0.0725], ["Sr", 0.8309, 0.5633, 0.3598], ["O", 0.7447, 0.6009, 0.5168], ["Sr", 0.6008, 0.1259, 0.1264], ["O", 0.5136, 0.2076, 0.9711], ["O", 0.0453, 0.2756, 0.4931], ["Sr", 0.8557, 0.1207, 0.9231], ["O", 0.1171, 0.0626, 0.6232], ["O", 0.8201, 0.7489, 0.9601], ["O", 0.0364, 0.4361, 0.6837], ["Sr", 0.991, 0.0779, 0.456], ["Sr", 0.5533, 0.7909, 0.617], ["Sr", 0.8025, 0.7783, 0.5223], ["Sr", 0.6824, 0.8643, 0.0272], ["O", 0.1998, 0.8551, 0.5706], ["Y", 0.2986, 0.8346, 0.4302], ["O", 0.2723, 0.2965, 0.0962], ["Sr", 0.5046, 0.0451, 0.8564], ["O", 0.4266, 0.8611, 0.735], ["Sr", 0.1766, 0.1279, 0.191], ["Sr", 0.4795, 0.365, 0.0806], ["O", 0.3296, 0.7532, 0.0838], ["O", 0.0309, 0.7197, 0.1014], ["Y", 0.6304, 0.6046, 0.1032], ["Y", 0.6413, 0.5054, 0.6068], ["O", 0.7602, 0.3869, 0.3316], ["O", 0.323, 0.6214, 0.85], ["Y", 0.0648, 0.7079, 0.4722], ["Y", 0.1057, 0.4441, 0.5334], ["Sr", 0.4458, 0.3131, 0.6402], ["Sr", 0.8461, 0.7699, 0.1922], ["O", 0.3697, 0.9337, 0.3129], ["O", 0.9775, 0.4173, 0.1705], ["O", 0.8626, 0.2468, 0.788], ["O", 0.0751, 0.5181, 0.925], ["Sr", 0.131, 0.0734, 0.9186], ["O", 0.5188, 0.9467, 0.0145], ["Sr", 0.9755, 0.8569, 0.962], ["Sr", 0.489, 0.5305, 0.8557], ["O", 0.5163, 0.2729, 0.2482], ["Sr", 0.4471, 0.109, 0.3863], ["O", 0.9254, 0.7456, 0.3671], ["O", 0.6018, 0.0313, 0.2893], ["O", 0.5936, 0.6868, 0.9479], ["Y", 0.9051, 0.0887, 0.1726], ["Sr", 0.7268, 0.2082, 0.6526], ["O", 0.4226, 0.7293, 0.4537], ["O", 0.3078, 0.0617, 0.8534], ["Sr", 0.327, 0.2358, 0.9152], ["O", 0.3923, 0.1396, 0.5763], ["Sr", 0.1855, 0.6783, 0.971], ["O", 0.6646, 0.9014, 0.4789], ["O", 0.8491, 0.1402, 0.3282], ["O", 0.6522, 0.7611, 0.1862], ["O", 0.9727, 0.9869, 0.8148], ["O", 0.6874, 0.0882, 0.8081], ["Sr", 0.9329, 0.3175, 0.3418], ["Sr", 0.0926, 0.5668, 0.2449], ["Sr", 0.2161, 0.4462, 0.7872], ["Sr", 0.353, 0.5433, 0.4901], ["O", 0.634, 0.3611, 0.7031], ["Sr", 0.3757, 0.6505, 0.2365], ["Y", 0.7228, 0.6798, 0.8248], ["O", 0.2811, 0.1912, 0.3427], ["O", 0.7272, 0.8002, 0.7081], ["Y", 0.6084, 0.3364, 0.3811], ["Sr", 0.4364, 0.7799, 0.9206], ["Sr", 0.9152, 0.5904, 0.0143], ["O", 0.1785, 0.745, 0.3452], ["Sr", 0.0958, 0.3414, 0.035], ["O", 0.6401, 0.4457, 0.0068], ["O", 0.6283, 0.1967, 0.4729]]}, "run_times": ["r²SCAN and HSE06 on the channel's crystal in our DFT code (4 atoms): 11 s on 16 vCPUs (Intel Xeon).", "melt and quench of the insulator on the channel with PET-MAD, 10 runs (282 atoms): 878 to 1,743 s each on 16 vCPUs (AMD EPYC, Intel Xeon).", "r²SCAN relaxation of the stack in our DFT code, 10 runs (372 atoms): 611 to 2,356 s each on 16 vCPUs (Intel Xeon).", "melt, quench and vibrations of the glass with PET-MAD, on its energy's gradient, 6 runs (105 atoms): 1,993 to 2,174 s each on 4 vCPUs (Intel Xeon).", "r²SCAN relaxation of the glass in our DFT code, 6 runs (105 atoms): 148 to 606 s each on 16 vCPUs (AMD EPYC, Intel Xeon).", "levels of the glass in our DFT code, once with HSE06 and twice with dielectric-dependent PBE0, 6 runs (105 atoms): 276 to 524 s each on 16 vCPUs (AMD EPYC, Intel Xeon)."]}